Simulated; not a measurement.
{"formula": "Ca2CuRhO6", "space_group": "P2_1/c", "property": "magnetic ground state among collinear orders", "method": {"name": "r²SCAN", "program": "dft", "known_error": "On oxides and halides that come out as metals without a U in our tests, it told rightly whether a magnet has a net moment or is an antiferromagnet in 25 of 44, and gave moments to 32 of 38 that have no magnetic order. Its competing phases and elements may have used any of our builds. Put on one zero, their energies agreed within 0.13 meV per atom in nine of ten, but about one magnetic run in fifty ended in another state."}, "notes": ["The moments are spins alone, and a site's is that within a sphere whose radius is about 0.4 of its atom's shortest bond. That holds only a third to three quarters of a 4d or 5d ion's spin.", "A label such as O1 counts that element's sites, in the structure's order.", "Without a U, r²SCAN can turn an insulating oxide or halide with moments into a metal.", "r²SCAN can give a metal moments that are too large, or that the real one lacks, and can choose the wrong order."], "caution": "Some of these results are doubtful; see the notes after them.", "values": {"magnetic_order": "ferromagnetic", "kind_of_order_is_decided_in_this_method": true, "net_moment_μB_per_formula_unit": 4.0, "magnetisation_T": 0.42, "site_moments_μB": {"Cu": 0.88, "Rh": 1.05, "O1": 0.29, "O2": 0.29, "O3": 0.28}, "spin_polarisation_at_fermi_level_percent": -100, "whole_band_gap_of_the_insulating_spin_eV": 2.59, "list_of_orders": [{"order": "parallel spins", "energy_meV_per_magnetic_atom": 0}, {"order": "spins opposed in half of the Cu–Rh pairs at 3.79 Å, none at 3.83 Å and none of the Cu–Cu pairs at 5.32 Å", "energy_meV_per_magnetic_atom": 26}, {"order": "spins opposed in all of the Cu–Rh pairs at 3.79 Å, none at 3.83 Å and none of the Cu–Cu pairs at 5.32 Å", "energy_meV_per_magnetic_atom": 44}, {"order": "Cu opposed to Rh (spins opposed in all of the Cu–Rh pairs at 3.79 Å, all at 3.83 Å and none of the Cu–Cu pairs at 5.32 Å) (0.7 μB on Rh)", "energy_meV_per_magnetic_atom": 122}]}, "structure": {"cell": {"a": 5.316, "b": 5.522, "c": 9.244, "beta": 124.95}, "sites": [["Ca", "4e", 0.2343, 0.0603, 0.7489], ["Cu", "2a", 0, 0, 0], ["Rh", "2d", 0.5, 0, 0.5], ["O", "4e", 0.1567, 0.1973, 0.4539], ["O", "4e", 0.2584, 0.7053, 0.4518], ["O", "4e", 0.3444, 0.027, 0.2522]], "relaxed_in": "r²SCAN", "starting_structure": "a calculated one from the Alexandria database"}, "ground_state": {"method": "r²SCAN", "program": "dft", "energy_above_hull_meV_per_atom": 65}, "notes_on_the_results": {"notes": ["By their coarse meshes of k-points, the list's energies can be several meV off.", "The polarisation is averaged over about 0.1 eV, and is negative since it favours the minority spin.", "The pairs that O bridges at over 140° are Cu–O–Rh at 3.79 Å (150°) and 3.83 Å (149 to 150°).", "This is the lowest state found from 19 collinear starts. The list's distances and energies, per Cu or Rh atom, are from rougher runs with fewer k-points, on the structure relaxed from parallel spins. With the two compared states relaxed and with the full k-points, the best other state of short period (spins opposed in all of the Cu–Rh pairs at 3.79 Å, none at 3.83 Å and none of Cu–Cu at 5.32 Å) lies 41 meV per Cu or Rh atom higher. An order that turns over less often, as with two layers up and two down, or unevenly, as with one spin in four, lies closer to parallel spins, at +23 meV per Cu or Rh atom with the full k-points, but isn't counted as the best other state. The list leaves out further states, from +51 up.", "It is a half-metal, with its gap in the majority spin.", "The ground state leaves out spin–orbit coupling, which is strong on Rh, and can change or remove the moments, and with them the order and any gap."]}}